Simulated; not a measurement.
{"formula": "AlSn4Se6", "space_group": "P1", "property": "spin–orbit splittings at the band edges", "method": {"name": "r²SCAN with spin–orbit coupling", "program": "dft", "known_error": "In our tests on 11 semiconductors with no atom heavier than tellurium, r²SCAN's split-off energies were typically 5% under the measured ones (in Carrier and Wei, arXiv:cond-mat/0403409), while its gaps are usually too narrow, and its spin splittings have had only one test against measurement (Sakano et al., arXiv:1205.3005)."}, "notes": ["The bands, and so the gap, were made self-consistent with spin–orbit coupling, with no atom moved.", "Coordinates of k are in the reciprocal axes of the conventional cell."], "caution": "The crystal's structure or ground state is in some doubt; see the notes after the results.", "structure": {"cell": {"a": 7.156, "b": 9.18, "c": 11.856, "alpha": 77.67, "beta": 74.06, "gamma": 64.78}, "sites": [["Al", "1a", 0, 0, 0], ["Al", "1a", 0.4773, 0.5372, 0.5078], ["Sn", "1a", 0.0597, 0.5085, 0.4183], ["Sn", "1a", 0.1219, 0.7243, 0.7527], ["Sn", "1a", 0.4033, 0.393, 0.1041], ["Sn", "1a", 0.5072, 0.0178, 0.5462], ["Sn", "1a", 0.5255, 0.8532, 0.2652], ["Sn", "1a", 0.5485, 0.959, 0.9212], ["Sn", "1a", 0.7775, 0.3629, 0.7977], ["Sn", "1a", 0.8709, 0.1909, 0.3197], ["Se", "1a", 0.072, 0.0602, 0.7924], ["Se", "1a", 0.1975, 0.4617, 0.6228], ["Se", "1a", 0.2826, 0.1917, 0.2792], ["Se", "1a", 0.3154, 0.8266, 0.063], ["Se", "1a", 0.3032, 0.8249, 0.5345], ["Se", "1a", 0.426, 0.2667, 0.8993], ["Se", "1a", 0.5623, 0.5058, 0.3047], ["Se", "1a", 0.7119, 0.8178, 0.7318], ["Se", "1a", 0.796, 0.355, 0.566], ["Se", "1a", 0.8263, 0.8451, 0.3801], ["Se", "1a", 0.8358, 0.8093, 0.0463], ["Se", "1a", 0.8358, 0.2488, 0.0848]], "relaxed_in": "r²SCAN+rVV10", "starting_structure": "a calculated one from the Alexandria database"}, "values": {"r²SCAN_gap_without_the_coupling_eV": 0.5, "r²SCAN_gap_with_the_coupling_eV": 0.45, "valence_top_at": "near k = (−0.07, 0.24, 0.05)", "conduction_bottom_at": "zone-boundary point k = (0, 0.5, 0)", "valence_spin_splitting_meV": 97, "conduction_spin_splitting_meV": 0, "conduction_spin_splitting_coefficient_α_eV_Å": 0.15}, "ground_state": {"method": "r²SCAN+rVV10", "program": "dft", "energy_above_hull_meV_per_atom": 100, "magnetic_order": "none"}, "notes_on_the_results": {"notes": ["Without the coupling, neither edge is a threefold level that lies clear of the other bands, so no split-off energy is given.", "Spins at the valence edge: the band's two branches lie 97 meV apart. The edge lies 0.190 Å⁻¹ from the zone-boundary point k = (0, 0.5, 0), where time reversal makes them meet, and 323 meV higher than the band there. That is more than the splitting, so the edge has been moved by something else, and no linear coefficient describes it. Close to that point the band's branches part by 2αk, with α of 0.85 eV Å roughly along [1 −2 0], 0.12 roughly along [0 0 1], and next to nothing at right angles to both, which doesn't count as the edge's.", "Spins at the conduction edge: the band's two branches lie within 1 meV of each other. Near the zone-boundary point k = (0, 0.5, 0) they part by 2αk, with a linear coefficient α of 0.15 eV Å roughly along [1 −2 −1], 0.07 roughly along [1 0 0], and next to nothing at right angles to both. The spins mix Rashba's pattern with a radial one. Their component along any one axis makes up at most 80% of their squared length, with each direction of k weighted by its splitting squared. Rashba's pattern makes up 63% of the spins' squared length, with the same weights.", "The remaining notes are on the crystal's structure and ground state.", "In r²SCAN+rVV10, a gap as narrow as this crystal's is often half the real one, or less."]}, "run_times": {"this_property": ["r²SCAN single point (22 atoms, 18 k-points): 51 s on 4 vCPUs (Intel Xeon).", "r²SCAN single point (22 atoms, 72 k-points): 41 s on 16 vCPUs (Intel Xeon).", "r²SCAN single point with band energies, 2 runs (22 atoms, 48 k-points): 91 s (bands at 52 k-points) and 2.8 min (bands at 129 k-points) on 16 vCPUs (Intel Xeon).", "r²SCAN+SOC single point with band energies (22 atoms, 24 k-points, with a search for the band edges over many further k-points): 4.9 min on 16 vCPUs (Intel Xeon).", "Together these used 2.7 vCPU-hours."]}}